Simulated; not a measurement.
{"formula": "C22H13IO2", "space_group": "P-1", "property": "orbital make-up of the electronic states", "method": {"name": "r²SCAN+rVV10, with Löwdin's projections of the states", "program": "our DFT code", "known_error": "In our tests on 61 crystals, our DFT code and VASP agreed within 0.05 eV on a centre and 1 point on a share nine times in ten, but another choice of orbitals often changes a share by 10 to 60% of itself, and typically moves a centre by 0.1 eV, or by 0.3 for an early metal's d and 0.7 for a metal's p."}, "notes": ["Our DFT code projects the states on free atoms' orbitals, made orthogonal by Löwdin's method, and our own script averages over energy, so counts and shares are approximate.", "A shell's centre is the mean energy of the middle 80% of its filled states, over all its element's atoms, and its marks are the means around their 10% and 90% points. Its count includes its share of the bonds, so a formally empty shell has one too.", "What a shell has below the lowest energy that is counted, as in the 2s bands of N, O and F, is left out, so its count can be short.", "Energies are from the valence-band top, and states are counted down to −12 eV. A shell may have gaps between its marks, so its centre is a mean and needn't be a level. Weight in a distant band can pull a mark far out, and the centre too.", "The shares of the highest filled and the lowest empty state are means over any states that are degenerate with them. Those within 0.3 eV can differ, since a flatter band nearby can outweigh that state.", "The rest of the states lies in shells that aren't named, such as most elements' outer s, or in no orbital, as between the atoms.", "These states are calculated without spin–orbit coupling, which would split I 5p.", "The remaining notes are on the crystal's structure and ground state.", "In a crystal of molecules, the gap in r²SCAN+rVV10 was typically 35 to 45% narrower than by G₀W₀ in our tests."], "structure": {"cell": {"a": 9.277, "b": 9.689, "c": 10.694, "alpha": 99.38, "beta": 92.44, "gamma": 119.17}, "sites": [["C", "2i", 0.0215, 0.325, 0.039], ["C", "2i", 0.0366, 0.6618, 0.8435], ["C", "2i", 0.0792, 0.7116, 0.0753], ["C", "2i", 0.1221, 0.0525, 0.8626], ["C", "2i", 0.1569, 0.1455, 0.7699], ["C", "2i", 0.1872, 0.5004, 0.5319], ["C", "2i", 0.1941, 0.6811, 0.8448], ["C", "2i", 0.2173, 0.7161, 0.4051], ["C", "2i", 0.2324, 0.6632, 0.5155], ["C", "2i", 0.2413, 0.7381, 0.0759], ["C", "2i", 0.2458, 0.0901, 0.9615], ["C", "2i", 0.2605, 0.877, 0.4187], ["C", "2i", 0.2869, 0.6713, 0.7339], ["C", "2i", 0.2894, 0.7661, 0.6351], ["C", "2i", 0.2971, 0.7205, 0.9594], ["C", "2i", 0.316, 0.2772, 0.7767], ["C", "2i", 0.3174, 0.9806, 0.5392], ["C", "2i", 0.3334, 0.9268, 0.6493], ["C", "2i", 0.4063, 0.2212, 0.9685], ["C", "2i", 0.4403, 0.3144, 0.8747], ["C", "2i", 0.4559, 0.7157, 0.8027], ["C", "2i", 0.4598, 0.7409, 0.9312], ["H", "2i", 0.039, 0.3608, 0.2458], ["H", "2i", -0.0011, 0.9491, 0.8573], ["H", "2i", 0.0306, 0.7203, 0.1648], ["H", "2i", 0.0614, 0.1148, 0.6914], ["H", "2i", 0.1454, 0.341, 0.0366], ["H", "2i", 0.1704, 0.6331, 0.3128], ["H", "2i", 0.2193, 0.015, 0.0317], ["H", "2i", 0.2508, 0.9245, 0.3357], ["H", "2i", 0.3215, 0.7709, 0.1651], ["H", "2i", 0.3432, 0.3505, 0.7052], ["H", "2i", 0.3505, 0.1058, 0.5468], ["H", "2i", 0.3764, 1.0078, 0.7425], ["H", "2i", 0.4359, 0.5826, 0.1203], ["O", "2i", 0.1354, 0.3753, 0.4541], ["O", "2i", 0.21, 0.5055, 0.6597], ["I", "2i", 0.3663, 0.2977, 0.3017]], "relaxed_in": "r²SCAN+rVV10", "starting_structure": "a measured one from the Crystallography Open Database"}, "values": {"filled_shells": {"C 2p": {"electrons_per_atom": 2.7, "centre_eV": -4.9, "lower_mark_eV": -9.6, "upper_mark_eV": -1.2}, "H 1s": {"electrons_per_atom": 0.7, "centre_eV": -5.87, "lower_mark_eV": -9.9, "upper_mark_eV": -3.2}, "O 2p": {"electrons_per_atom": 4.4, "centre_eV": -4.33, "lower_mark_eV": -8.5, "upper_mark_eV": -1.6}, "I 5p": {"electrons_per_atom": 4.9, "centre_eV": -1.98, "lower_mark_eV": -4.8, "upper_mark_eV": -0.7}}, "shares_within_0.3_eV_of_the_valence_band_top_percent": {"C 2p": 78, "I 5p": 20, "O 2p": 1, "the rest": 1}, "shares_within_0.3_eV_of_the_conduction_band_bottom_percent": {"C 2p": 83, "O 2p": 8, "I 5p": 2, "the rest": 6}, "shares_of_the_highest_filled_state_percent": {"C 2p": 80, "I 5p": 18, "O 2p": 1, "the rest": 1}, "shares_of_the_lowest_empty_state_percent": {"C 2p": 76, "O 2p": 15, "I 5p": 2, "the rest": 7}}, "ground_state": {"method": "r²SCAN+rVV10", "program": "our DFT code", "energy_above_hull_meV_per_atom": 220, "magnetic_order": "none"}, "notes_on_the_results": {"notes": ["The remaining notes are on the crystal's structure and ground state.", "Its volume ends 6% smaller than in the measured structure from which it began. The calculation leaves out thermal and zero-point expansion."]}, "run_times": {"this_property": ["Our DFT code, r²SCAN+rVV10 single point with density of states (76 atoms, 3×3×3 k-mesh, 294-point k-mesh for the density of states): 4.3 min on 16 vCPUs (AMD EPYC)."]}}